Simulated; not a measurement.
{"formula": "CsBr4Cl", "space_group": "I4_1/amd", "property": "orbital make-up of the electronic states", "method": {"name": "r²SCAN+rVV10, with Löwdin's projections of the states", "program": "our DFT code", "known_error": "In our tests on 61 crystals, our DFT code and VASP agreed within 0.05 eV on a centre and 1 point on a share nine times in ten, but another choice of orbitals often changes a share by 10 to 60% of itself, and typically moves a centre by 0.1 eV, or by 0.3 for an early metal's d and 0.7 for a metal's p."}, "notes": ["Our DFT code projects the states on free atoms' orbitals, made orthogonal by Löwdin's method, and our own script averages over energy, so counts and shares are approximate.", "A shell's centre is the mean energy of the middle 80% of its filled states, over all its element's atoms, and its marks are the means around their 10% and 90% points. Its count includes its share of the bonds, so a formally empty shell has one too.", "Energies are from the valence-band top, and states are counted down to −17 eV. A shell may have gaps between its marks, so its centre is a mean and needn't be a level. Weight in a distant band can pull a mark far out, and the centre too.", "The shares of the highest filled and the lowest empty state are means over any states that are degenerate with them. Those within 0.3 eV can differ, since a flatter band nearby can outweigh that state.", "The rest of the states lies in shells that aren't named, such as most elements' outer s, or in no orbital, as between the atoms. Most metals' empty p shells aren't projected on, so their neighbours' counts and shares take in part of that weight.", "The empty d shell of Cs isn't projected on, so the other atoms' shares take in part of that weight.", "These states are calculated without spin–orbit coupling, which would split Br 4p and Cs 5p.", "The remaining notes are on the crystal's structure and ground state.", "The gap of a halide in r²SCAN+rVV10 is typically 25 to 35% too narrow, by our tests."], "structure": {"origin_choice": 2, "cell": {"a": 7.921, "c": 14.158}, "sites": [["Cs", "4a", 0, 0.75, 0.125], ["Br", "16h", 0, 0.0968, 0.6334], ["Cl", "4b", 0, 0.25, 0.375]], "relaxed_in": "r²SCAN+rVV10", "starting_structure": "a calculated one from the Alexandria database"}, "values": {"filled_shells": {"Cs 5p": {"electrons_per_atom": 6.0, "centre_eV": -7.31, "lower_mark_eV": -7.4, "upper_mark_eV": -7.3}, "Br 4p": {"electrons_per_atom": 5.1, "centre_eV": -2.0, "lower_mark_eV": -4.6, "upper_mark_eV": -0.4}, "Cl 3p": {"electrons_per_atom": 5.3, "centre_eV": -1.62, "lower_mark_eV": -4.4, "upper_mark_eV": -0.2}}, "shares_within_0.3_eV_of_the_valence_band_top_percent": {"Br 4p": 50, "Cl 3p": 47, "the rest": 3}, "shares_within_0.3_eV_of_the_conduction_band_bottom_percent": {"Br 4p": 90, "Cl 3p": 4, "the rest": 6}, "shares_of_the_highest_filled_state_percent": {"Cl 3p": 64, "Br 4p": 32, "the rest": 5}, "shares_of_the_lowest_empty_state_percent": {"Br 4p": 92, "the rest": 8}}, "ground_state": {"method": "r²SCAN+rVV10", "program": "our DFT code", "energy_above_hull_meV_per_atom": 65, "magnetic_order": "none"}, "notes_on_the_results": {"notes": ["The highest energy at which Cs 5p holds most of the states is −7.25 eV, and the next band begins 2.05 eV above that."]}, "run_times": {"this_property": ["Our DFT code, r²SCAN+rVV10 single point with density of states (12 atoms, 4×4×4 k-mesh, 8×8×8 k-mesh for the density of states): 42 s on 16 vCPUs (Intel Xeon)."]}}